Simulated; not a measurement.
{"series": "A molecule breaks one of a surface atom's bonds (the etchant: HF; the proton's relay: none; the surface: amorphous Si₃N₄ with 4.3 NH₂ and 4.3 NH per nm²; the site: 2; the bond: to *N (a back bond); the atom's bonds to the solid: 3)", "what_changes": "the atom's end groups", "about": "These values are gathered from the members' own records, and the series may have further members that aren't given here. A pair of members is compared in the methods that have both. The methods disagree on it if two put it in opposite orders, each by more than any stated margin, and it's otherwise too close to tell if one is within that margin. Signs are counted likewise. A percentage is null where the mean size is within the margin. Agreement between methods doesn't show that they're right.", "quantities": [{"quantity": "the barrier from the lowest earlier minimum on the surface to the saddle, in eV", "methods_and_checks": ["Plane-wave PAW DFT on slabs in VASP 6.6.1, with no zero-point terms. A learned potential proposed the structures, r²SCAN+rVV10 converged them, and any other method is a single point on those. Where 17 saddles from the same search were set against experiments, mostly for small molecules on silicon and metals, r²SCAN+rVV10's energy from the gas was off by 0.38 eV on average (70% of their mean size), and too low in 16. Against seven measured activation energies of eliminations from silanes, halodisilanes and germanes in the gas, r²SCAN+rVV10 with zero-point terms was off by 0.18 eV on average (8%), and missed our mark on the changes between like reactions (0.28 eV off, or about 100% of their mean size). On those molecules ωB97M-V (7%) and CCSD(T) (5%) met our marks. The highest step of one atom's removal didn't predict the measured activation energies of eight whole etches of Si and SiO₂, and missed our mark. Three of those, all by halogens or their atoms, had a stage for which no path to a stable product was found, and the other five were off by 0.8 eV on average (about 80%). These checks, and any counts of repeated searches, are from calculations in our DFT code, another code. The quickest 26 of 28 steps that were searched afresh in both codes had the same sort of outcome, though in one a search found only a part of the path. Their r²SCAN+rVV10 barriers and other energies differed by a mean 0.018 eV (under 2%), and by at most 0.05 eV but for two reaction energies (0.13 and 0.28 eV), whose searches probably found different products. The other 2 weren't compared. RPBE has no dispersion term, so can put a state that dispersion binds, as it does a large adsorbed molecule, far too high. The methods' agreement is therefore also counted without it."], "members": [{"member": "(NH₂)", "note": "Its own record lists a doubt.", "r²SCAN+rVV10": 1.26, "HSE06-D3(BJ)": 1.42, "rev-vdW-DF2": 1.35, "RPBE": 1.6}, {"member": "F", "note": "Its own record lists a doubt. In its adsorbed complex a proton is shared or has passed to a base.", "r²SCAN+rVV10": 1.43, "HSE06-D3(BJ)": 1.52, "rev-vdW-DF2": 1.45, "RPBE": 1.49}], "agreement": {"margin": 0.03, "all methods but RPBE": {"on_each_member's_sign": {"agree": 2, "disagree": 0}, "on_each_pair's_order": {"agree": 1, "disagree": 0}}, "all methods": {"on_each_member's_sign": {"agree": 2, "disagree": 0}, "on_each_pair's_order": {"agree": 0, "disagree": 1}}, "HSE06-D3(BJ) against r²SCAN+rVV10": {"on_each_member's_sign": {"agree": 2, "disagree": 0}, "on_each_pair's_order": {"agree": 1, "disagree": 0}, "mean_difference": 0.125, "mean_absolute_difference_as_percent_of_the_mean_size": 9.3, "mean_absolute_difference_in_changes_between_members_as_percent_of_their_mean_size": 41.2}, "rev-vdW-DF2 against r²SCAN+rVV10": {"on_each_member's_sign": {"agree": 2, "disagree": 0}, "on_each_pair's_order": {"agree": 1, "disagree": 0}, "mean_difference": 0.055, "mean_absolute_difference_as_percent_of_the_mean_size": 4.1, "mean_absolute_difference_in_changes_between_members_as_percent_of_their_mean_size": 41.2}, "RPBE against r²SCAN+rVV10": {"on_each_member's_sign": {"agree": 2, "disagree": 0}, "on_each_pair's_order": {"agree": 0, "disagree": 1}, "mean_difference": 0.2, "mean_absolute_difference_as_percent_of_the_mean_size": 14.9, "mean_absolute_difference_in_changes_between_members_as_percent_of_their_mean_size": 164.7}}}, {"quantity": "the largest rise on the whole way from the reactants to the products, any desorption included, in eV", "methods_and_checks": ["Plane-wave PAW DFT on slabs in VASP 6.6.1, with no zero-point terms. A learned potential proposed the structures, r²SCAN+rVV10 converged them, and any other method is a single point on those. Where 17 saddles from the same search were set against experiments, mostly for small molecules on silicon and metals, r²SCAN+rVV10's energy from the gas was off by 0.38 eV on average (70% of their mean size), and too low in 16. Against seven measured activation energies of eliminations from silanes, halodisilanes and germanes in the gas, r²SCAN+rVV10 with zero-point terms was off by 0.18 eV on average (8%), and missed our mark on the changes between like reactions (0.28 eV off, or about 100% of their mean size). On those molecules ωB97M-V (7%) and CCSD(T) (5%) met our marks. The highest step of one atom's removal didn't predict the measured activation energies of eight whole etches of Si and SiO₂, and missed our mark. Three of those, all by halogens or their atoms, had a stage for which no path to a stable product was found, and the other five were off by 0.8 eV on average (about 80%). These checks, and any counts of repeated searches, are from calculations in our DFT code, another code. The quickest 26 of 28 steps that were searched afresh in both codes had the same sort of outcome, though in one a search found only a part of the path. Their r²SCAN+rVV10 barriers and other energies differed by a mean 0.018 eV (under 2%), and by at most 0.05 eV but for two reaction energies (0.13 and 0.28 eV), whose searches probably found different products. The other 2 weren't compared. RPBE has no dispersion term, so can put a state that dispersion binds, as it does a large adsorbed molecule, far too high. The methods' agreement is therefore also counted without it."], "members": [{"member": "(NH₂)", "note": "Its own record lists a doubt.", "r²SCAN+rVV10": 1.26, "HSE06-D3(BJ)": 1.42, "rev-vdW-DF2": 1.35, "RPBE": 1.6}, {"member": "F", "note": "Its own record lists a doubt. In its adsorbed complex a proton is shared or has passed to a base.", "r²SCAN+rVV10": 1.43, "HSE06-D3(BJ)": 1.52, "rev-vdW-DF2": 1.45, "RPBE": 1.49}], "agreement": {"margin": 0.03, "all methods but RPBE": {"on_each_member's_sign": {"agree": 2, "disagree": 0}, "on_each_pair's_order": {"agree": 1, "disagree": 0}}, "all methods": {"on_each_member's_sign": {"agree": 2, "disagree": 0}, "on_each_pair's_order": {"agree": 0, "disagree": 1}}, "HSE06-D3(BJ) against r²SCAN+rVV10": {"on_each_member's_sign": {"agree": 2, "disagree": 0}, "on_each_pair's_order": {"agree": 1, "disagree": 0}, "mean_difference": 0.125, "mean_absolute_difference_as_percent_of_the_mean_size": 9.3, "mean_absolute_difference_in_changes_between_members_as_percent_of_their_mean_size": 41.2}, "rev-vdW-DF2 against r²SCAN+rVV10": {"on_each_member's_sign": {"agree": 2, "disagree": 0}, "on_each_pair's_order": {"agree": 1, "disagree": 0}, "mean_difference": 0.055, "mean_absolute_difference_as_percent_of_the_mean_size": 4.1, "mean_absolute_difference_in_changes_between_members_as_percent_of_their_mean_size": 41.2}, "RPBE against r²SCAN+rVV10": {"on_each_member's_sign": {"agree": 2, "disagree": 0}, "on_each_pair's_order": {"agree": 0, "disagree": 1}, "mean_difference": 0.2, "mean_absolute_difference_as_percent_of_the_mean_size": 14.9, "mean_absolute_difference_in_changes_between_members_as_percent_of_their_mean_size": 164.7}}}, {"quantity": "the saddle's energy from the gas, in eV", "methods_and_checks": ["Plane-wave PAW DFT on slabs in VASP 6.6.1, with no zero-point terms. A learned potential proposed the structures, r²SCAN+rVV10 converged them, and any other method is a single point on those. Where 17 saddles from the same search were set against experiments, mostly for small molecules on silicon and metals, r²SCAN+rVV10's energy from the gas was off by 0.38 eV on average (70% of their mean size), and too low in 16. Against seven measured activation energies of eliminations from silanes, halodisilanes and germanes in the gas, r²SCAN+rVV10 with zero-point terms was off by 0.18 eV on average (8%), and missed our mark on the changes between like reactions (0.28 eV off, or about 100% of their mean size). On those molecules ωB97M-V (7%) and CCSD(T) (5%) met our marks. The highest step of one atom's removal didn't predict the measured activation energies of eight whole etches of Si and SiO₂, and missed our mark. Three of those, all by halogens or their atoms, had a stage for which no path to a stable product was found, and the other five were off by 0.8 eV on average (about 80%). These checks, and any counts of repeated searches, are from calculations in our DFT code, another code. The quickest 26 of 28 steps that were searched afresh in both codes had the same sort of outcome, though in one a search found only a part of the path. Their r²SCAN+rVV10 barriers and other energies differed by a mean 0.018 eV (under 2%), and by at most 0.05 eV but for two reaction energies (0.13 and 0.28 eV), whose searches probably found different products. The other 2 weren't compared. RPBE has no dispersion term, so can put a state that dispersion binds, as it does a large adsorbed molecule, far too high. The methods' agreement is therefore also counted without it."], "members": [{"member": "(NH₂)", "note": "Its own record lists a doubt.", "r²SCAN+rVV10": 0.32, "HSE06-D3(BJ)": 0.53, "rev-vdW-DF2": 0.46, "RPBE": 1.05}, {"member": "F", "note": "Its own record lists a doubt. In its adsorbed complex a proton is shared or has passed to a base.", "r²SCAN+rVV10": 0.66, "HSE06-D3(BJ)": 0.81, "rev-vdW-DF2": 0.67, "RPBE": 1.09}], "agreement": {"margin": 0.03, "all methods but RPBE": {"on_each_member's_sign": {"agree": 2, "disagree": 0}, "on_each_pair's_order": {"agree": 1, "disagree": 0}}, "all methods": {"on_each_member's_sign": {"agree": 2, "disagree": 0}, "on_each_pair's_order": {"agree": 1, "disagree": 0}}, "HSE06-D3(BJ) against r²SCAN+rVV10": {"on_each_member's_sign": {"agree": 2, "disagree": 0}, "on_each_pair's_order": {"agree": 1, "disagree": 0}, "mean_difference": 0.18, "mean_absolute_difference_as_percent_of_the_mean_size": 36.7, "mean_absolute_difference_in_changes_between_members_as_percent_of_their_mean_size": 17.6}, "rev-vdW-DF2 against r²SCAN+rVV10": {"on_each_member's_sign": {"agree": 2, "disagree": 0}, "on_each_pair's_order": {"agree": 1, "disagree": 0}, "mean_difference": 0.075, "mean_absolute_difference_as_percent_of_the_mean_size": 15.3, "mean_absolute_difference_in_changes_between_members_as_percent_of_their_mean_size": 38.2}, "RPBE against r²SCAN+rVV10": {"on_each_member's_sign": {"agree": 2, "disagree": 0}, "on_each_pair's_order": {"agree": 1, "disagree": 0}, "mean_difference": 0.58, "mean_absolute_difference_as_percent_of_the_mean_size": 118.4, "mean_absolute_difference_in_changes_between_members_as_percent_of_their_mean_size": 88.2}}}, {"quantity": "the adsorption energy, in eV", "methods_and_checks": ["Plane-wave PAW DFT on slabs in VASP 6.6.1, with no zero-point terms. A learned potential proposed the structures, r²SCAN+rVV10 converged them, and any other method is a single point on those. Where 17 saddles from the same search were set against experiments, mostly for small molecules on silicon and metals, r²SCAN+rVV10's energy from the gas was off by 0.38 eV on average (70% of their mean size), and too low in 16. Against seven measured activation energies of eliminations from silanes, halodisilanes and germanes in the gas, r²SCAN+rVV10 with zero-point terms was off by 0.18 eV on average (8%), and missed our mark on the changes between like reactions (0.28 eV off, or about 100% of their mean size). On those molecules ωB97M-V (7%) and CCSD(T) (5%) met our marks. The highest step of one atom's removal didn't predict the measured activation energies of eight whole etches of Si and SiO₂, and missed our mark. Three of those, all by halogens or their atoms, had a stage for which no path to a stable product was found, and the other five were off by 0.8 eV on average (about 80%). These checks, and any counts of repeated searches, are from calculations in our DFT code, another code. The quickest 26 of 28 steps that were searched afresh in both codes had the same sort of outcome, though in one a search found only a part of the path. Their r²SCAN+rVV10 barriers and other energies differed by a mean 0.018 eV (under 2%), and by at most 0.05 eV but for two reaction energies (0.13 and 0.28 eV), whose searches probably found different products. The other 2 weren't compared. RPBE has no dispersion term, so can put a state that dispersion binds, as it does a large adsorbed molecule, far too high. The methods' agreement is therefore also counted without it."], "members": [{"member": "(NH₂)", "note": "Its own record lists a doubt.", "r²SCAN+rVV10": -0.95, "HSE06-D3(BJ)": -0.89, "rev-vdW-DF2": -0.89, "RPBE": -0.55}, {"member": "F", "note": "Its own record lists a doubt. In its adsorbed complex a proton is shared or has passed to a base.", "r²SCAN+rVV10": -0.78, "HSE06-D3(BJ)": -0.71, "rev-vdW-DF2": -0.78, "RPBE": -0.4}], "agreement": {"margin": 0.03, "all methods but RPBE": {"on_each_member's_sign": {"agree": 2, "disagree": 0}, "on_each_pair's_order": {"agree": 1, "disagree": 0}}, "all methods": {"on_each_member's_sign": {"agree": 2, "disagree": 0}, "on_each_pair's_order": {"agree": 1, "disagree": 0}}, "HSE06-D3(BJ) against r²SCAN+rVV10": {"on_each_member's_sign": {"agree": 2, "disagree": 0}, "on_each_pair's_order": {"agree": 1, "disagree": 0}, "mean_difference": 0.065, "mean_absolute_difference_as_percent_of_the_mean_size": 7.5, "mean_absolute_difference_in_changes_between_members_as_percent_of_their_mean_size": 5.9}, "rev-vdW-DF2 against r²SCAN+rVV10": {"on_each_member's_sign": {"agree": 2, "disagree": 0}, "on_each_pair's_order": {"agree": 1, "disagree": 0}, "mean_difference": 0.03, "mean_absolute_difference_as_percent_of_the_mean_size": 3.5, "mean_absolute_difference_in_changes_between_members_as_percent_of_their_mean_size": 35.3}, "RPBE against r²SCAN+rVV10": {"on_each_member's_sign": {"agree": 2, "disagree": 0}, "on_each_pair's_order": {"agree": 1, "disagree": 0}, "mean_difference": 0.39, "mean_absolute_difference_as_percent_of_the_mean_size": 45.1, "mean_absolute_difference_in_changes_between_members_as_percent_of_their_mean_size": 11.8}}}, {"quantity": "the reaction energy, in eV", "methods_and_checks": ["Plane-wave PAW DFT on slabs in VASP 6.6.1, with no zero-point terms. A learned potential proposed the structures, r²SCAN+rVV10 converged them, and any other method is a single point on those. Where 17 saddles from the same search were set against experiments, mostly for small molecules on silicon and metals, r²SCAN+rVV10's energy from the gas was off by 0.38 eV on average (70% of their mean size), and too low in 16. Against seven measured activation energies of eliminations from silanes, halodisilanes and germanes in the gas, r²SCAN+rVV10 with zero-point terms was off by 0.18 eV on average (8%), and missed our mark on the changes between like reactions (0.28 eV off, or about 100% of their mean size). On those molecules ωB97M-V (7%) and CCSD(T) (5%) met our marks. The highest step of one atom's removal didn't predict the measured activation energies of eight whole etches of Si and SiO₂, and missed our mark. Three of those, all by halogens or their atoms, had a stage for which no path to a stable product was found, and the other five were off by 0.8 eV on average (about 80%). These checks, and any counts of repeated searches, are from calculations in our DFT code, another code. The quickest 26 of 28 steps that were searched afresh in both codes had the same sort of outcome, though in one a search found only a part of the path. Their r²SCAN+rVV10 barriers and other energies differed by a mean 0.018 eV (under 2%), and by at most 0.05 eV but for two reaction energies (0.13 and 0.28 eV), whose searches probably found different products. The other 2 weren't compared. RPBE has no dispersion term, so can put a state that dispersion binds, as it does a large adsorbed molecule, far too high. The methods' agreement is therefore also counted without it."], "members": [{"member": "(NH₂)", "note": "Its own record lists a doubt.", "r²SCAN+rVV10": -2.28, "HSE06-D3(BJ)": -2.14, "rev-vdW-DF2": -1.92, "RPBE": -1.75}, {"member": "F", "note": "Its own record lists a doubt. In its adsorbed complex a proton is shared or has passed to a base. It's to the lowest product found, which is at another bond or site than the path. The path's own is -1.39 eV in r²SCAN+rVV10.", "r²SCAN+rVV10": -2.25, "HSE06-D3(BJ)": -2.11, "rev-vdW-DF2": -1.89, "RPBE": -1.71}], "agreement": {"margin": 0.03, "all methods but RPBE": {"on_each_member's_sign": {"agree": 2, "disagree": 0}, "on_each_pair's_order": {"agree": 0, "disagree": 0, "too_close_to_tell": 1}}, "all methods": {"on_each_member's_sign": {"agree": 2, "disagree": 0}, "on_each_pair's_order": {"agree": 0, "disagree": 0, "too_close_to_tell": 1}}, "HSE06-D3(BJ) against r²SCAN+rVV10": {"on_each_member's_sign": {"agree": 2, "disagree": 0}, "on_each_pair's_order": {"agree": 0, "disagree": 0, "too_close_to_tell": 1}, "mean_difference": 0.14, "mean_absolute_difference_as_percent_of_the_mean_size": 6.2, "mean_absolute_difference_in_changes_between_members_as_percent_of_their_mean_size": null}, "rev-vdW-DF2 against r²SCAN+rVV10": {"on_each_member's_sign": {"agree": 2, "disagree": 0}, "on_each_pair's_order": {"agree": 0, "disagree": 0, "too_close_to_tell": 1}, "mean_difference": 0.36, "mean_absolute_difference_as_percent_of_the_mean_size": 15.9, "mean_absolute_difference_in_changes_between_members_as_percent_of_their_mean_size": null}, "RPBE against r²SCAN+rVV10": {"on_each_member's_sign": {"agree": 2, "disagree": 0}, "on_each_pair's_order": {"agree": 0, "disagree": 0, "too_close_to_tell": 1}, "mean_difference": 0.535, "mean_absolute_difference_as_percent_of_the_mean_size": 23.6, "mean_absolute_difference_in_changes_between_members_as_percent_of_their_mean_size": null}}}]}